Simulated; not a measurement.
{"series": "Selective deposition: a molecule's loss from a layer of SiMe₃(NMe₂) [(dimethylamino)trimethylsilane] on bare cubic TaN(100), distorted, by each co-reactant", "what_changes": "the co-reactant", "about": "These values are gathered from the members' own records, and the series may have further members that aren't given here. A pair of members is compared in the methods that have both. The methods disagree on it if two put it in opposite orders, each by more than any stated margin, and it's otherwise too close to tell if one is within that margin. Signs are counted likewise. A percentage is null where the mean size is within the margin. Agreement between methods doesn't show that they're right.", "quantities": [{"quantity": "the energy of the fastest reaction's top, from the reactants, in eV", "methods_and_checks": ["Each member is the first loss from one small, full layer, of a molecule from its better-held half (or of the nearest pairs, for a disulfide). A molecule's going back as it came is left out of the losses by heat. Which sorts were searched depends on what lies near those molecules, such as a proton of the face's, so a difference between members may be their packings' doing. A lower path, or another reaction altogether, may exist. Plane-wave PAW DFT on slabs in the DFT code. Learned potentials proposed the structures, r²SCAN+rVV10 converged them, and any other method is a single point on those. Energies have no zero-point terms. The fastest of the searched reactions is taken for each member, by transition-state theory at 250 °C and 10 Pa, so its sort can change along the series. No rate can exceed the gas's collisions with a site. A star marks what is bound to the surface, and an amorphous face is one small patch, whose sites may not be typical. A product can fall back until its by-product leaves, or until a further step uses it up, which is assumed to take a second. An H atom that splits off an arriving molecule on a metal is assumed not to return. This method's transition states missed our check against measurements: r²SCAN+rVV10 put 18 of 19, mostly of small molecules on silicon and metals, lower against the gas than experiments do, and was off by 0.38 eV on average (76% of their mean size, or 3.7 decades in a rate at 250 °C), and rev-vdW-DF2 by 0.30 eV (59%). A second check judged r²SCAN+rVV10's mean errors by pass marks that we fixed beforehand. Its measurements are mostly of small molecules, and its desorptions mostly of weakly bound ones, near 200 K. The 55 free-energy barriers to desorption from metals were 22% off, mostly too high, which passes, but is no better than guessing one value for all (rev-vdW-DF2 was 30% off, mostly too low, and misses). Without Au and Ag r²SCAN+rVV10's error is 32%, which would miss. The 31 on bare oxides and graphite were 18% off, which passes (rev-vdW-DF2 was 29% off, and misses). The 20 prefactors of desorption were 1.5 decades off, mostly too high, which only just passes, but is no better than guessing one value for all. The 16 free-energy barriers to a first reaction on metals were 26% off, mostly too low, which misses (rev-vdW-DF2 was 26% off, mostly too low, and misses). The 14 free-energy barriers to a layer's decomposition on metals were 51% off, mostly too high, which misses, and is no better than guessing one value for all (rev-vdW-DF2 was 50% off, and misses). The worst was four times too high, in a perfect layer that left its fragments no free site, and 3 more layers gave no value. The 10 chances that a precursor reacts at a collision were 4.2 decades off, too high in 8, which misses, and is no better than guessing one value for all (rev-vdW-DF2 was 4.0 decades off, too high in 8, and misses). About half of those references are our estimates from the dose that saturates a face, whereas the calculation is for its best site. The 12 chances that H₂ or CH₄ reacts at a collision with a metal were 1.6 decades off, too high in 12, which passes (rev-vdW-DF2 was 1.0 decades off, too high in 10, and passes). The 43 full layers' densities were 27% off, which misses. On metals the outcome was right for 42 of 43 molecules that react on heating, and 18 of 27 that leave whole, which misses. Another 5 of its slowest cases hadn't ended. No rate was checked for a precursor of Mo, Ru or Hf, on a native oxide, or for any precursor on a layer. These are calculated steps on ideal slabs, and no forecast of whether or where a film grows, even where the methods agree. A rule that we built on such steps called 22 of 50 published cases of selective deposition rightly (44%), where always saying “no selectivity” gets 25. Our TaN(100) has only three planes, which may be too few. "], "members": [{"member": "H₂ [hydrogen]", "note": "C₅H₁₄NSi* + H₂ → SiMe₃(NMe₂) + H*. In r²SCAN+rVV10 its products lie 0.60 eV above that top, which can matter more to its rate. The layer is crowded, in that its weakest molecule gains 0.5 eV less than a lone one in r²SCAN+rVV10. Any one molecule's loss can relieve that, so a fast loss may only thin the layer. ", "r²SCAN+rVV10": 0.41, "rev-vdW-DF2": 0.49, "optB88-vdW": 0.55}, {"member": "H₂O [water]", "note": "C₅H₁₄NSi* + H₂O → SiMe₃(NMe₂) + OH*. In r²SCAN+rVV10 its products lie 0.50 eV above that top, which can matter more to its rate. The layer is crowded, in that its weakest molecule gains 0.5 eV less than a lone one in r²SCAN+rVV10. Any one molecule's loss can relieve that, so a fast loss may only thin the layer. ", "r²SCAN+rVV10": -0.55, "rev-vdW-DF2": -0.4, "optB88-vdW": -0.39}, {"member": "NH₃ [ammonia]", "note": "C₅H₁₄NSi* + NH₃ → SiMe₃(NMe₂) + NH₂*. A stretch of its way has no located saddle, and a higher one may lie there. In r²SCAN+rVV10 its products lie 0.27 eV above that top, which can matter more to its rate. The layer is crowded, in that its weakest molecule gains 0.5 eV less than a lone one in r²SCAN+rVV10. Any one molecule's loss can relieve that, so a fast loss may only thin the layer. ", "r²SCAN+rVV10": 0.17, "rev-vdW-DF2": 0.24, "optB88-vdW": 0.24}], "agreement": {"margin": 0.03, "all methods": {"on_each_member's_sign": {"agree": 3, "disagree": 0}, "on_each_pair's_order": {"agree": 3, "disagree": 0}}, "rev-vdW-DF2 against r²SCAN+rVV10": {"on_each_member's_sign": {"agree": 3, "disagree": 0}, "on_each_pair's_order": {"agree": 3, "disagree": 0}, "mean_difference": 0.1, "mean_absolute_difference_as_percent_of_the_mean_size": 26.5, "mean_absolute_difference_in_changes_between_members_as_percent_of_their_mean_size": 8.3}, "optB88-vdW against r²SCAN+rVV10": {"on_each_member's_sign": {"agree": 3, "disagree": 0}, "on_each_pair's_order": {"agree": 3, "disagree": 0}, "mean_difference": 0.123, "mean_absolute_difference_as_percent_of_the_mean_size": 32.7, "mean_absolute_difference_in_changes_between_members_as_percent_of_their_mean_size": 9.4}}}, {"quantity": "the fastest reaction's barrier from the bound molecule, in eV", "methods_and_checks": ["Each member is the first loss from one small, full layer, of a molecule from its better-held half (or of the nearest pairs, for a disulfide). A molecule's going back as it came is left out of the losses by heat. Which sorts were searched depends on what lies near those molecules, such as a proton of the face's, so a difference between members may be their packings' doing. A lower path, or another reaction altogether, may exist. Plane-wave PAW DFT on slabs in the DFT code. Learned potentials proposed the structures, r²SCAN+rVV10 converged them, and any other method is a single point on those. Energies have no zero-point terms. The fastest of the searched reactions is taken for each member, by transition-state theory at 250 °C and 10 Pa, so its sort can change along the series. No rate can exceed the gas's collisions with a site. A star marks what is bound to the surface, and an amorphous face is one small patch, whose sites may not be typical. A product can fall back until its by-product leaves, or until a further step uses it up, which is assumed to take a second. An H atom that splits off an arriving molecule on a metal is assumed not to return. This method's transition states missed our check against measurements: r²SCAN+rVV10 put 18 of 19, mostly of small molecules on silicon and metals, lower against the gas than experiments do, and was off by 0.38 eV on average (76% of their mean size, or 3.7 decades in a rate at 250 °C), and rev-vdW-DF2 by 0.30 eV (59%). A second check judged r²SCAN+rVV10's mean errors by pass marks that we fixed beforehand. Its measurements are mostly of small molecules, and its desorptions mostly of weakly bound ones, near 200 K. The 55 free-energy barriers to desorption from metals were 22% off, mostly too high, which passes, but is no better than guessing one value for all (rev-vdW-DF2 was 30% off, mostly too low, and misses). Without Au and Ag r²SCAN+rVV10's error is 32%, which would miss. The 31 on bare oxides and graphite were 18% off, which passes (rev-vdW-DF2 was 29% off, and misses). The 20 prefactors of desorption were 1.5 decades off, mostly too high, which only just passes, but is no better than guessing one value for all. The 16 free-energy barriers to a first reaction on metals were 26% off, mostly too low, which misses (rev-vdW-DF2 was 26% off, mostly too low, and misses). The 14 free-energy barriers to a layer's decomposition on metals were 51% off, mostly too high, which misses, and is no better than guessing one value for all (rev-vdW-DF2 was 50% off, and misses). The worst was four times too high, in a perfect layer that left its fragments no free site, and 3 more layers gave no value. The 10 chances that a precursor reacts at a collision were 4.2 decades off, too high in 8, which misses, and is no better than guessing one value for all (rev-vdW-DF2 was 4.0 decades off, too high in 8, and misses). About half of those references are our estimates from the dose that saturates a face, whereas the calculation is for its best site. The 12 chances that H₂ or CH₄ reacts at a collision with a metal were 1.6 decades off, too high in 12, which passes (rev-vdW-DF2 was 1.0 decades off, too high in 10, and passes). The 43 full layers' densities were 27% off, which misses. On metals the outcome was right for 42 of 43 molecules that react on heating, and 18 of 27 that leave whole, which misses. Another 5 of its slowest cases hadn't ended. No rate was checked for a precursor of Mo, Ru or Hf, on a native oxide, or for any precursor on a layer. These are calculated steps on ideal slabs, and no forecast of whether or where a film grows, even where the methods agree. A rule that we built on such steps called 22 of 50 published cases of selective deposition rightly (44%), where always saying “no selectivity” gets 25. Our TaN(100) has only three planes, which may be too few. "], "members": [{"member": "H₂ [hydrogen]", "note": "C₅H₁₄NSi* + H₂ → SiMe₃(NMe₂) + H*. In r²SCAN+rVV10 its products lie 0.60 eV above that top, which can matter more to its rate. The layer is crowded, in that its weakest molecule gains 0.5 eV less than a lone one in r²SCAN+rVV10. Any one molecule's loss can relieve that, so a fast loss may only thin the layer. ", "r²SCAN+rVV10": 0.53, "rev-vdW-DF2": 0.51, "optB88-vdW": 0.6}, {"member": "H₂O [water]", "note": "C₅H₁₄NSi* + H₂O → SiMe₃(NMe₂) + OH*. In r²SCAN+rVV10 its products lie 0.50 eV above that top, which can matter more to its rate. The layer is crowded, in that its weakest molecule gains 0.5 eV less than a lone one in r²SCAN+rVV10. Any one molecule's loss can relieve that, so a fast loss may only thin the layer. ", "r²SCAN+rVV10": 0.46, "rev-vdW-DF2": 0.43, "optB88-vdW": 0.49}, {"member": "NH₃ [ammonia]", "note": "C₅H₁₄NSi* + NH₃ → SiMe₃(NMe₂) + NH₂*. A stretch of its way has no located saddle, and a higher one may lie there. In r²SCAN+rVV10 its products lie 0.27 eV above that top, which can matter more to its rate. The layer is crowded, in that its weakest molecule gains 0.5 eV less than a lone one in r²SCAN+rVV10. Any one molecule's loss can relieve that, so a fast loss may only thin the layer. ", "r²SCAN+rVV10": 1.47, "rev-vdW-DF2": 1.42, "optB88-vdW": 1.47}], "agreement": {"margin": 0.03, "all methods": {"on_each_member's_sign": {"agree": 3, "disagree": 0}, "on_each_pair's_order": {"agree": 3, "disagree": 0}}, "rev-vdW-DF2 against r²SCAN+rVV10": {"on_each_member's_sign": {"agree": 3, "disagree": 0}, "on_each_pair's_order": {"agree": 3, "disagree": 0}, "mean_difference": -0.0333, "mean_absolute_difference_as_percent_of_the_mean_size": 4.1, "mean_absolute_difference_in_changes_between_members_as_percent_of_their_mean_size": 3.0}, "optB88-vdW against r²SCAN+rVV10": {"on_each_member's_sign": {"agree": 3, "disagree": 0}, "on_each_pair's_order": {"agree": 3, "disagree": 0}, "mean_difference": 0.0333, "mean_absolute_difference_as_percent_of_the_mean_size": 4.1, "mean_absolute_difference_in_changes_between_members_as_percent_of_their_mean_size": 6.9}}}, {"quantity": "the fastest reaction's effective free-energy barrier G at 250 °C and 10 Pa, in eV, such that its rate for a site is (kT/h) exp(−G/kT)", "methods_and_checks": ["Each member is the first loss from one small, full layer, of a molecule from its better-held half (or of the nearest pairs, for a disulfide). A molecule's going back as it came is left out of the losses by heat. Which sorts were searched depends on what lies near those molecules, such as a proton of the face's, so a difference between members may be their packings' doing. A lower path, or another reaction altogether, may exist. Plane-wave PAW DFT on slabs in the DFT code. Learned potentials proposed the structures, r²SCAN+rVV10 converged them, and any other method is a single point on those. Energies have no zero-point terms. The fastest of the searched reactions is taken for each member, by transition-state theory at 250 °C and 10 Pa, so its sort can change along the series. No rate can exceed the gas's collisions with a site. A star marks what is bound to the surface, and an amorphous face is one small patch, whose sites may not be typical. A product can fall back until its by-product leaves, or until a further step uses it up, which is assumed to take a second. An H atom that splits off an arriving molecule on a metal is assumed not to return. This method's transition states missed our check against measurements: r²SCAN+rVV10 put 18 of 19, mostly of small molecules on silicon and metals, lower against the gas than experiments do, and was off by 0.38 eV on average (76% of their mean size, or 3.7 decades in a rate at 250 °C), and rev-vdW-DF2 by 0.30 eV (59%). A second check judged r²SCAN+rVV10's mean errors by pass marks that we fixed beforehand. Its measurements are mostly of small molecules, and its desorptions mostly of weakly bound ones, near 200 K. The 55 free-energy barriers to desorption from metals were 22% off, mostly too high, which passes, but is no better than guessing one value for all (rev-vdW-DF2 was 30% off, mostly too low, and misses). Without Au and Ag r²SCAN+rVV10's error is 32%, which would miss. The 31 on bare oxides and graphite were 18% off, which passes (rev-vdW-DF2 was 29% off, and misses). The 20 prefactors of desorption were 1.5 decades off, mostly too high, which only just passes, but is no better than guessing one value for all. The 16 free-energy barriers to a first reaction on metals were 26% off, mostly too low, which misses (rev-vdW-DF2 was 26% off, mostly too low, and misses). The 14 free-energy barriers to a layer's decomposition on metals were 51% off, mostly too high, which misses, and is no better than guessing one value for all (rev-vdW-DF2 was 50% off, and misses). The worst was four times too high, in a perfect layer that left its fragments no free site, and 3 more layers gave no value. The 10 chances that a precursor reacts at a collision were 4.2 decades off, too high in 8, which misses, and is no better than guessing one value for all (rev-vdW-DF2 was 4.0 decades off, too high in 8, and misses). About half of those references are our estimates from the dose that saturates a face, whereas the calculation is for its best site. The 12 chances that H₂ or CH₄ reacts at a collision with a metal were 1.6 decades off, too high in 12, which passes (rev-vdW-DF2 was 1.0 decades off, too high in 10, and passes). The 43 full layers' densities were 27% off, which misses. On metals the outcome was right for 42 of 43 molecules that react on heating, and 18 of 27 that leave whole, which misses. Another 5 of its slowest cases hadn't ended. No rate was checked for a precursor of Mo, Ru or Hf, on a native oxide, or for any precursor on a layer. These are calculated steps on ideal slabs, and no forecast of whether or where a film grows, even where the methods agree. A rule that we built on such steps called 22 of 50 published cases of selective deposition rightly (44%), where always saying “no selectivity” gets 25. Our TaN(100) has only three planes, which may be too few. "], "members": [{"member": "H₂ [hydrogen]", "note": "C₅H₁₄NSi* + H₂ → SiMe₃(NMe₂) + H*. In r²SCAN+rVV10 its products lie 0.60 eV above that top, which can matter more to its rate. In r²SCAN+rVV10 that rate is 10^-1.7 s⁻¹. The layer is crowded, in that its weakest molecule gains 0.5 eV less than a lone one in r²SCAN+rVV10. Any one molecule's loss can relieve that, so a fast loss may only thin the layer. ", "r²SCAN+rVV10": 1.53, "rev-vdW-DF2": 1.61, "optB88-vdW": 1.67}, {"member": "H₂O [water]", "note": "C₅H₁₄NSi* + H₂O → SiMe₃(NMe₂) + OH*. In r²SCAN+rVV10 its products lie 0.50 eV above that top, which can matter more to its rate. In r²SCAN+rVV10 that rate is 10^4.7 s⁻¹. The layer is crowded, in that its weakest molecule gains 0.5 eV less than a lone one in r²SCAN+rVV10. Any one molecule's loss can relieve that, so a fast loss may only thin the layer. ", "r²SCAN+rVV10": 0.87, "rev-vdW-DF2": 0.92, "optB88-vdW": 0.93}, {"member": "NH₃ [ammonia]", "note": "C₅H₁₄NSi* + NH₃ → SiMe₃(NMe₂) + NH₂*. A stretch of its way has no located saddle, and a higher one may lie there. In r²SCAN+rVV10 its products lie 0.27 eV above that top, which can matter more to its rate. In r²SCAN+rVV10 that rate is 10^-1.0 s⁻¹. The layer is crowded, in that its weakest molecule gains 0.5 eV less than a lone one in r²SCAN+rVV10. Any one molecule's loss can relieve that, so a fast loss may only thin the layer. ", "r²SCAN+rVV10": 1.46, "rev-vdW-DF2": 1.48, "optB88-vdW": 1.5}], "agreement": {"margin": 0.05, "all methods": {"on_each_member's_sign": {"agree": 3, "disagree": 0}, "on_each_pair's_order": {"agree": 3, "disagree": 0}}, "rev-vdW-DF2 against r²SCAN+rVV10": {"on_each_member's_sign": {"agree": 3, "disagree": 0}, "on_each_pair's_order": {"agree": 3, "disagree": 0}, "mean_difference": 0.05, "mean_absolute_difference_as_percent_of_the_mean_size": 3.9, "mean_absolute_difference_in_changes_between_members_as_percent_of_their_mean_size": 9.1}, "optB88-vdW against r²SCAN+rVV10": {"on_each_member's_sign": {"agree": 3, "disagree": 0}, "on_each_pair's_order": {"agree": 3, "disagree": 0}, "mean_difference": 0.08, "mean_absolute_difference_as_percent_of_the_mean_size": 6.2, "mean_absolute_difference_in_changes_between_members_as_percent_of_their_mean_size": 15.2}}}]}